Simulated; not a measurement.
{"formula": "YbSe4Br6", "space_group": "P-1", "property": "Bader charges", "method": {"name": "r²SCAN+rVV10, with Bader's analysis of the density", "program": "our DFT code", "known_error": "In our tests on over 100 crystals, our DFT code's and VASP's mean charges of an element differed by 0.01 e in the median, and by about 0.3 e at most, in perchlorates, where our DFT code's match a calculation with all the electrons."}, "notes": ["Sites are numbered by element in the order of the structure's list, and are given only where an element's atoms differ by 0.05 e or more.", "A Bader charge is not an oxidation state: in a salt it's usually smaller, and in an alloy it also counts how the atoms share the space.", "Our own script averages the atoms' charges, and gives any maximum of the density on a bond between two like atoms of a non-metal or metalloid to those atoms.", "Electrons between the atoms, as in an electride, count as an atom's unless the density has a maximum there.", "The values leave out spin–orbit coupling.", "The remaining notes are on the crystal's structure and ground state.", "r²SCAN binds trivalent Yb too weakly, by about 0.6 eV for each Yb atom beyond its usual error, and divalent YbCl₂ by 0.4, in our tests against measurement. It also puts Yb's filled 4f levels too high, which narrows the gap of a compound of divalent Yb or closes it.", "r²SCAN+rVV10 can give a metal moments that are too large, or that the real one lacks, and can choose the wrong order."], "caution": "The crystal's structure or ground state is in some doubt; see the notes after the results.", "structure": {"cell": {"a": 6.921, "b": 7.005, "c": 8.433, "alpha": 82.32, "beta": 53.41, "gamma": 88.8}, "sites": [["Yb", "1a", 0, 0, 0], ["Se", "2i", 0.0708, 0.5353, 0.6536], ["Se", "2i", 0.2468, 0.6337, 0.308], ["Br", "2i", 0.158, 0.1246, 0.2087], ["Br", "2i", 0.2647, 0.681, 0.9252], ["Br", "2i", 0.3827, 0.2151, 0.6337]], "relaxed_in": "r²SCAN+rVV10", "starting_structure": "a calculated one from the Alexandria database"}, "values": {"mean_charges_e": {"Yb": 1.86, "Se": 0.31, "Br": -0.52}, "charges_of_unlike_sites_e": {"Se1": 0.4, "Se2": 0.22, "Br1": -0.47, "Br2": -0.57, "Br3": -0.51}, "mean_basin_volumes_Å3": {"Yb": 15.2, "Se": 23.7, "Br": 35.7}}, "ground_state": {"method": "r²SCAN+rVV10", "program": "our DFT code", "energy_above_hull_meV_per_atom": 47, "magnetic_order": "ferrimagnetic", "kind_of_order_is_decided_in_this_method": false}, "notes_on_the_results": {"notes": ["The remaining notes are on the crystal's structure and ground state.", "The crystal's relaxation moved far from the starting structure.", "The magnetic order is undecided, since the lowest states are too close to rank with confidence.", "The ground state's Fermi level lies about 0.2 eV above a gap of about 0.4 eV, with 1 electron between them for every 11 atoms.", "With an open 4f shell on Yb, the crystal may really have a gap: in our tests r²SCAN left none in NaYbS₂, to which HSE06 gave 2.2 eV."]}, "run_times": {"this_property": ["Our DFT code, r²SCAN+rVV10 single point with Bader charges, with its SCF unconverged (11 atoms, 336 k-points, spin-polarised): 13 min on 16 vCPUs (Intel Xeon).", "Our DFT code, r²SCAN+rVV10 single point with Bader charges (11 atoms, 336 k-points, spin-polarised): 29 min on 32 vCPUs (Intel Xeon).", "Together these used 19 vCPU-hours."]}}